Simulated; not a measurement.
{"formula": "CaV2O2F8", "space_group": "C2/m", "property": "point defect", "of": {"defect": "F vacancy", "site": ["F", "4i", 0.0877, 0, 0.7233]}, "method": {"name": "r²SCAN+rVV10 supercell at one k-point, searched from several starting structures in PBEsol, corrected for its size, and set against HSE06's band edges", "program": "VASP 6.6.1, with our DFT code for the band edges and the permittivity, and pydefect 0.10.1 for the correction", "known_error": "Seven anion vacancies' levels were 0.6 eV from measured ones on average; formation energies were 0.5 eV off for Schottky and Frenkel pairs, nearly all in halides, and a like calculation of neutral oxygen vacancies was 0.8 eV off."}, "notes": ["Only the nearest neighbours are listed, so longer bonds may be left out.", "The remaining notes are on the crystal's structure and ground state.", "In our tests on thirteen oxides of pentavalent V, the gap in r²SCAN was from 13% narrower than the measured one to 30% wider, and more often wider."], "caution": "Some of these results are doubtful; see the notes after them.", "structure": {"cell": {"a": 7.203, "b": 7.286, "c": 7.346, "beta": 114.72}, "sites": [["Ca", "2a", 0, 0, 0], ["V", "4i", 0.3471, 0, 0.7496], ["O", "4i", 0.3286, 0, 0.5317], ["F", "4i", 0.0877, 0, 0.7233], ["F", "4i", 0.3722, 0, 0.0897], ["F", "8j", 0.1428, 0.2565, 0.1939]], "relaxed_in": "r²SCAN+rVV10", "starting_structure": "a guess, made by putting other elements into another crystal's structure, and relaxing or resizing it with learned potentials"}, "values": {"stable_charges": null, "transition_levels": null, "formation_energy_with_fermi_level_at_valence_band_top_eV": null, "formation_energy_with_fermi_level_in_mid_gap_eV": null}, "ground_state": {"method": "r²SCAN+rVV10", "program": "our DFT code", "energy_above_hull_meV_per_atom": 0, "magnetic_order": "none"}, "notes_on_the_results": {"notes": ["Charges from +1 to −1 were calculated, in a supercell of 65 atoms whose images lie 10.1 Å apart. There, at one mean-value k-point, away from Γ, VASP relaxed seven defect structures with PBEsol, and then, with r²SCAN+rVV10, the best at each charge that the defect held. A relaxation stops, often at its first step in the second functional, once it is predicted to gain under 4 meV more in the first or 8 meV in the second, and that gain is counted. One that runs out of steps may have up to 50 meV left. The size correction (after Kumagai and Oba) uses a static permittivity of 4.3 to 7.4 by axis. Of three sites it is on the one that is lowest at a charge of +1, by 0.00 and 0.30 eV in PBEsol. Its other charges were started only there, and on another site its levels may differ.", "The band edges are HSE06's, by our DFT code, 5.2 eV apart. Aligned by the mean electrostatic potential, HSE06's valence-band top lies 0.89 eV below r²SCAN+rVV10's, and its conduction-band bottom 0.76 eV above r²SCAN+rVV10's, whose gap is 3.59 eV with the supercell's settings. Unless it is said below, a deep level stays put while those edges move, so its depth changes by that edge's shift.", "The defect's levels aren't settled, since at a charge of −1 a run didn't finish or didn't settle.", "The study goes on without counting those runs of the defect, so none of the numbers below is settled. That leaves no calculated state at a charge of −1, though one there may be stable. It may lie far lower, so any formation energy below may be far too high, and any charge beyond those that were calculated is a guess. As the Fermi level rises through the gap, the defect's charge goes from +1 to 0. (+1/0) lies 3.19 eV above the valence-band top and 2.06 eV below the conduction-band bottom: its electron traps itself on a single V (one with 4 F and 1 O neighbours). That comes from the closed shell's own orbital, counted from the band edge, which avoids the self-interaction that spreads such a carrier. This level moves with that edge, so HSE06's shift is no part of its depth.", "At a charge of +1, one F atom nearby moves 1.4 Å, to lie between two empty sites, and then has 1 V at 1.73 Å, while one other F atom moves 1.3 Å towards the site. At a charge of 0 the defect has the trapped electron. 85% of its orbital is on one V. The V's bond to O, of 1.57 Å, hardly changes, and its 4 bonds to F, of 1.73 to 2.53 Å, lengthen by between 0.10 and 0.14 Å. The V moves 0.21 Å relative to those neighbours.", "Formation energy, not settled: 0.11 eV with the Fermi level in mid-gap (−2.51 eV at the valence-band top and 0.68 eV at the conduction-band bottom), under the conditions of growth that favour the defect most, with a chemical potential, counted from the element at 0 K, of −2.49 eV for F, in equilibrium with solid CaF₂ from the Materials Project and solid VOF₂ from our own calculations. Under the conditions that favour it least, it costs 0.33 eV more. Where the energy is below zero, the defect would form until it had moved the Fermi level.", "At a charge of 0 the defect can capture a hole from the valence-band top, which frees 3.19 eV. Its luminescence isn't settled, since its levels aren't, so these numbers are only for information. The atoms then move, by 11.5 amu^½ Å in mass-weighted distance, and give 1.63 eV to phonons, so the emission peaks at 1.56 eV. Of that relaxation, 0.52 eV is the correction for the cell's size, mostly for the ions' polarisation beyond it. The motion and its forces are only those within the cell. By the forces that set off that motion, the phonons' mean energy is 50 meV, and so the Huang–Rhys factor is 32. That makes the band 0.68 eV wide at half its height in the cold, and 0.78 eV at 300 K. The two states' parabolas cross 0.37 eV up, which is the classical barrier to capture without light. Any error in HSE06's gap passes into these energies.", "At a charge of −1 at least one starting structure didn't settle, or rearranged the whole cell, and is left out."]}, "run_times": {"this_property": ["Our DFT code, r²SCAN single point, 2 runs (13 atoms): 9 s (75 k-points) and 18 s (243 k-points) on 4 vCPUs (AMD EPYC).", "Our DFT code, r²SCAN single point with band energies (13 atoms, 75 k-points, bands at 109 k-points): 9 s on 16 vCPUs (AMD EPYC).", "Our DFT code, r²SCAN single point with band energies (13 atoms, 75 k-points, bands at 53 k-points): 15 s on 4 vCPUs (AMD EPYC).", "Our DFT code, HSE06 single point with band energies (13 atoms, 45 k-points, bands at 3 k-points): 40 s on 16 vCPUs (AMD EPYC).", "Our DFT code, r²SCAN single point with band energies (13 atoms, 147 k-points, bands at 4 k-points): 17 s on 4 vCPUs (AMD EPYC).", "Our DFT code, r²SCAN DFPT Γ-point phonons, permittivity and Born charges with their ground state (13 atoms, 75 k-points, further k-points of its own for the field's response): 27 s on 16 vCPUs (AMD EPYC).", "pydefect, finite-size charge corrections, 9 runs: 2 to 3 s each on 4 vCPUs (AMD EPYC), summing to 23 s.", "Its runs, timed or not, include those on the perfect crystal, and any on an element, but not those behind its hull of competing phases."]}}